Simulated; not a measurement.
{"formula": "Tb3Cu3Sb4", "space_group": "I-43d", "property": "point defect", "of": {"defect": "Zr on Tb's site"}, "method": {"name": "r²SCAN supercell at one k-point, searched from several starting structures in PBEsol, corrected for its size, and set against HSE06's band edges", "program": "VASP 6.6.1, with our DFT code for the band edges and the permittivity, and pydefect 0.10.1 for the correction"}, "notes": ["Only the nearest neighbours are listed, so longer bonds may be left out.", "The remaining notes are on the crystal's structure and ground state.", "Tb is calculated as trivalent, with its 4f electrons held in the core, so their moment and levels are left out. Its PAW file is pslibrary's, regenerated with an added f projector that was set by agreement with VASP.", "With spin–orbit coupling a gap in r²SCAN is usually too narrow, so it needn't be nearer the real one than the gap without.", "The ground state's values with spin–orbit coupling are our DFT code's without it, plus the changes that VASP finds in r²SCAN, since our DFT code can't add it with our PAW files that hold 4f electrons in the core."], "caution": "Some of these results are doubtful; see the notes after them.", "values": {"host_band_gap_eV": 0.58, "stable_charges": [1, 0], "further_charges_may_be_stable": true, "transition_levels": [{"charges": "+1/0", "above_valence_band_eV": 0.57, "below_conduction_band_eV": 0.01, "kind": "shallow donor"}], "formation_energy_with_fermi_level_at_valence_band_top_eV": {"+1": 0.18, "0": 0.75}, "formation_energy_with_fermi_level_in_mid_gap_eV": 0.47, "growth_for_these_energies": {"favours_the_defect": "most", "chemical_potentials_from_elements_at_0_K_eV": {"Zr": -1.67, "Tb": -2.7}, "in_equilibrium_with": ["elemental Cu", "solid TbSb from the Materials Project", "solid ZrSb₂ from the Materials Project"]}}, "structure": {"cell": {"a": 9.564}, "sites": [["Tb", "12a", 0.375, 0, 0.25], ["Cu", "12b", 0.875, 0, 0.25], ["Sb", "16c", 0.0787, 0.0787, 0.0787]], "relaxed_in": "r²SCAN", "starting_structure": "a calculated one from the Materials Project"}, "ground_state": {"method": "r²SCAN", "program": "our DFT code", "energy_above_hull_meV_per_atom": 0, "magnetic_order_without_4f_moments": "none"}, "notes_on_the_results": {"notes": ["Charges from +1 to −1 were calculated, in a supercell of 60 atoms whose images lie 9.6 Å apart. There, at one mean-value k-point, away from Γ, VASP relaxed ten defect structures with PBEsol, and then, with r²SCAN, the best at each charge that the defect held. A relaxation stops, often at its first step in the second functional, once it is predicted to gain under 4 meV more in the first or 8 meV in the second, and that gain is counted. One that runs out of steps may have up to 50 meV left. The size correction (after Kumagai and Oba) uses a static permittivity of 27, from our DFT code's perturbation theory with r²SCAN. That functional gives this crystal a direct gap of only 0.46 eV, so the permittivity is a rough one, from a coarse k-mesh that avoids the points of high symmetry.", "Aligned by the mean electrostatic potential, HSE06's valence-band top lies 0.16 eV below r²SCAN's, and its conduction-band bottom 0.01 eV above r²SCAN's, whose gap is 0.41 eV with the supercell's settings. These values leave out spin–orbit coupling, which narrows the ground state's gap by 0.10 eV. The 4f electrons of Tb are held in the core, so any band edge, level or trapping that they would bring is left out. Unless it is said below, a deep level stays put while those edges move, so its depth changes by that edge's shift.", "The level (+1/0) is shallow: no deeper state of its electron was found by a search that began in PBEsol, and a hydrogen-like model with a calculated band mass of 0.27 free-electron masses binds it by under 0.01 eV.", "At a charge of +1, it has 4 Cu at 2.85 to 2.88 Å and 8 Sb at 3.23 to 3.33 Å, where Tb had 4 Cu at 2.93 Å and 8 Sb at 3.26 to 3.36 Å.", "Where Zr has a partly filled d or f shell, its levels are less sure, since r²SCAN misplaces such a shell. At a charge of −1 the extra electrons spread widely from each of the search's usual starting structures that settled in PBEsol, whose conduction band lies too low. So four distorted starting structures were relaxed again at a k-point where that band lies 0.40 eV higher. None gave a settled structure with those electrons localised in the gap. A DX centre isn't ruled out.", "The remaining notes are on the crystal's structure and ground state.", "The ground state's band edges weren't searched for again with spin–orbit coupling, so its gap with that may be too wide.", "Without spin–orbit coupling, a narrow gap in r²SCAN of a compound of Sb, Te, Hg or Tl can be too wide as well as too narrow."], "on_the_method": {"known_error": "Twenty donors' levels were 0.15 eV from measured ones on average, but the seven deeper than 0.1 eV were 0.4 off and the worst 1.4; formation energies were 0.5 eV off for Schottky and Frenkel pairs, nearly all in halides, and a like calculation of neutral oxygen vacancies was 0.8 eV off."}}, "run_times": {"this_property": ["Our DFT code, r²SCAN single point (20 atoms, 3×3×3 k-mesh): 27 s on 4 vCPUs (Intel Xeon).", "Our DFT code, HSE06 single point with band energies (20 atoms, 32 k-points, bands at 1 k-point): 5.8 min on 16 vCPUs (Intel Xeon).", "Our DFT code, r²SCAN single point with band energies (20 atoms, 4×4×4 k-mesh, bands at 4 k-points): 62 s on 4 vCPUs (Intel Xeon).", "Our DFT code, r²SCAN DFPT permittivity and Born charges with their ground state (20 atoms, 3×3×3 k-mesh): 4.4 min on 16 vCPUs (AMD EPYC).", "Our DFT code, r²SCAN DFPT Γ-point phonons with their ground state (20 atoms, 3×3×3 k-mesh): 13 min on 16 vCPUs (AMD EPYC).", "pydefect, finite-size charge corrections, 9 runs: 2 s each on 4 vCPUs (AMD EPYC), summing to 18 s.", "Its runs, timed or not, include those on the perfect crystal, and any on an element, but not those behind its hull of competing phases."]}}